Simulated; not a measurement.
{"formula": "Ti3Zn5", "space_group": "I4/mmm", "property": "Bader charges", "method": {"name": "r²SCAN, with Bader's analysis of the density", "program": "our DFT code", "known_error": "In our tests on over 100 crystals, our DFT code's and VASP's mean charges of an element differed by 0.01 e in the median, and by about 0.3 e at most, in perchlorates, where our DFT code's match a calculation with all the electrons."}, "notes": ["Sites are numbered by element in the order of the structure's list, and are given only where an element's atoms differ by 0.05 e or more.", "A Bader charge is not an oxidation state: in a salt it's usually smaller, and in an alloy it also counts how the atoms share the space.", "Our own script averages the atoms' charges, and gives any maximum of the density on a bond between two like atoms of a non-metal or metalloid to those atoms.", "Electrons between the atoms, as in an electride, count as an atom's unless the density has a maximum there.", "The remaining notes are on the crystal's structure and ground state.", "r²SCAN can give a metal moments that are too large, or that the real one lacks, and can choose the wrong order."], "values": {"mean_charges_e": {"Ti": 1.09, "Zn": -0.65}, "charges_of_unlike_sites_e": {"Ti1": 1.21, "Ti2": 1.03, "Zn1": -0.28, "Zn2": -0.75}, "mean_basin_volumes_Å3": {"Ti": 11.9, "Zn": 16.9}}, "structure": {"cell": {"a": 4.07, "c": 14.487}, "sites": [["Ti", "2a", 0, 0, 0], ["Ti", "4e", 0, 0, 0.2491], ["Zn", "2b", 0, 0, 0.5], ["Zn", "8g", 0, 0.5, 0.1209]], "relaxed_in": "r²SCAN", "starting_structure": "a calculated one from the Alexandria database"}, "ground_state": {"method": "r²SCAN", "program": "our DFT code", "energy_above_hull_meV_per_atom": 79, "magnetic_order": "ferrimagnetic"}, "run_times": {"this_property": ["Our DFT code, r²SCAN single point with Bader charges (8 atoms, 800 k-points, spin-polarised): 83 s on 4 vCPUs (AMD EPYC)."]}}